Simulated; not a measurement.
{"formula": "LiAl3", "space_group": "Pm-3m", "property": "relaxed structure and ground state", "method": {"name": "RPBE", "program": "dft", "in_general": "The crystal is relaxed with density functional theory in a plane-wave PAW code, using RPBE, a GGA functional, with spin. DFT starts from a learned potential's guess (PET-MAD or PET-OMat) where that lies near the starting structure, and from the starting structure too where the guess goes far. A few collinear magnetic orders are tried wherever a moment survives, and the relaxation keeps the starting symmetry unless such an order lowers it. All this is at 0 K, for perfectly ordered crystals, without zero-point energy, spin–orbit coupling, a Hubbard U or long-range dispersion forces."}, "values": {"volume_Å3_per_atom": 16.68, "density_g_per_cm3": 2.19, "formation_energy_eV_per_atom": -0.091, "band_gap_eV": 0.0, "magnetic_order": "none"}, "structure": {"cell": {"a": 4.056}, "sites": [["Li", "1a", 0, 0, 0], ["Al", "3c", 0, 0.5, 0.5]], "relaxed_in": "RPBE", "starting_structure": "a calculated one from the Materials Project", "before_relaxation": {"space_group": "Pm-3m", "cell": {"a": 3.996}, "sites": [["Li", "1a", 0, 0, 0], ["Al", "3c", 0, 0.5, 0.5]]}}, "notes_on_the_results": {"notes": ["Relaxed LiAl₃: space group Pm-3m, 4 atoms in the primitive cell, 16.68 Å³ per atom, 2.19 g/cm³", "Neighbours: Li has 12 Al at 2.87 Å [cuboctahedron]. Al has 4 Li at 2.87 Å and 8 Al at 2.87 Å [cuboctahedron].", "Formation energy: −0.091 eV per atom, from bcc Li (space group Im-3m) and fcc Al (space group Fm-3m).", "Magnetism: no moments survive from a start with parallel spins.", "Band gap (RPBE): none, so it is a metal. The density of states at the Fermi level, averaged over about 0.1 eV, is 0.33 per eV per atom."]}, "run_times": {"this_calculation": ["RPBE single point, 3 runs (4 atoms): from 3 s (128 k-points, spin-polarised) to 4 s (500 k-points, light settings) on 4 vCPUs (AMD EPYC), summing to 10 s.", "RPBE relaxation, 2 runs (4 atoms): 4 s (686 k-points, 5 steps) and 8 s (3,456 k-points, 4 steps) on 4 vCPUs (AMD EPYC).", "RPBE single point with band energies (4 atoms, 686 k-points, bands at 140 k-points): 4 s on 4 vCPUs (AMD EPYC).", "Together these used 1.7 vCPU-minutes."]}}